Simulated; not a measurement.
{"formula": "Ta3NbFe8", "space_group": "R3m", "property": "electric field gradients and quadrupole couplings", "method": {"name": "r²SCAN", "program": "dft", "known_error": "In our tests on 74 crystals, none a known magnet or with a U, 83 quadrupole couplings lay typically 10% from the measured ones, but small ones can be far off, and in four salts with nearly degenerate d orbitals Fe's Mössbauer splittings were mostly 1.6 to 3 times too large."}, "notes": ["The gradients are for atoms at rest. Vzz is the tensor's principal value of largest size. A coupling is the size of eQVzz/h, for the isotope's tabulated quadrupole moment Q (Stone, IAEA, INDC(NDS)-0833, 2021). A site's number counts its element's sites in the structure's order.", "Spin–orbit coupling is left out, which can move the gradients at and beside Ta. In our tests it moved some heavy elements' by next to nothing, and Bi's in Bi₂Se₃ by over half.", "The gradients are those of the magnetic state, whose order, uneven filling of the orbitals or slight distortion can give a site a gradient or an asymmetry that the structure's symmetry forbids. Where it makes a site's atoms differ, the largest is given. An NQR line leaves out the hyperfine field of that order, which would split it.", "The remaining notes are on the crystal's structure and ground state.", "r²SCAN puts the magnetic metals Cr, Fe and Co too low in energy beside many of their compounds, so one that has been made can seem unstable, most of all where that element is among its competing phases.", "r²SCAN can give a metal moments that are too large, or that the real one lacks, and can choose the wrong order."], "values": {"sites": {"Ta1": {"Vzz_1e21_V_per_m2": 1.53, "asymmetry": 0.0, "isotope": "181Ta", "quadrupole_coupling_size_MHz": 117, "highest_NQR_line_MHz": 25.1}, "Ta2": {"Vzz_1e21_V_per_m2": -0.36, "asymmetry": 0.0, "isotope": "181Ta", "quadrupole_coupling_size_MHz": 27.7, "highest_NQR_line_MHz": 5.93}, "Ta3": {"Vzz_1e21_V_per_m2": -2.07, "asymmetry": 0.0, "isotope": "181Ta", "quadrupole_coupling_size_MHz": 159, "highest_NQR_line_MHz": 34.1}, "Nb": {"Vzz_1e21_V_per_m2": -0.01}, "Fe1": {"Vzz_1e21_V_per_m2": -3.87, "asymmetry": 0.0}, "Fe2": {"Vzz_1e21_V_per_m2": -4.4, "asymmetry": 0.0}, "Fe3": {"Vzz_1e21_V_per_m2": -4.23, "asymmetry": 0.05}, "Fe4": {"Vzz_1e21_V_per_m2": -3.99, "asymmetry": 0.05}}}, "structure": {"cell": {"a": 4.854, "c": 23.778}, "sites": [["Ta", "3a", 0, 0, 0], ["Ta", "3a", 0, 0, 0.1254], ["Ta", "3a", 0, 0, 0.501], ["Nb", "3a", 0, 0, 0.6255], ["Fe", "3a", 0, 0, 0.3129], ["Fe", "3a", 0, 0, 0.813], ["Fe", "9b", 0.1665, 0.8335, 0.3967], ["Fe", "9b", 0.1669, 0.8331, 0.896]], "relaxed_in": "r²SCAN", "starting_structure": "a guess, made by putting other elements into another crystal's structure, and relaxing or resizing it with learned potentials"}, "ground_state": {"method": "r²SCAN", "program": "dft", "energy_above_hull_meV_per_atom": 4, "magnetic_order": "ferromagnetic"}, "notes_on_the_results": {"notes": ["By Löwdin's projections, Nb's d orbitals hold 4.47 electrons, and dxy + dx²−y² − (dxz + dyz)/2 − dz² is 0.00, with z along the axis of Vzz. These counts move charge from anions to cations, so they compare only between sites with like neighbours, and to about 0.03 electron. A positive imbalance makes Vzz more positive, but uneven p orbitals, which aren't counted, often outweigh it.", "At Ta1, Ta2, Ta3, Fe1, Fe2, Fe3 and Fe4, a coarser mesh of k-points may change the gradient by up to a quarter, or by 0.04 × 10²¹ V/m² where it is small.", "At Nb the asymmetry comes out as 0.00, with Vzz along c (towards a neighbouring Ta), and 93Nb's coupling and highest NQR line as 0.067 and 0.011 MHz. Only Vzz is given as a value, and it shows only that the gradient is near zero, since in a metal so small a one may be mostly the k-mesh's noise."]}, "run_times": {"this_property": ["r²SCAN single point with electric field gradients, 2 runs (12 atoms, spin-polarised): 72 s (500 k-points) and 83 s (1,323 k-points) on 16 vCPUs (AMD EPYC).", "r²SCAN single point (12 atoms, 784 k-points, spin-polarised): 79 s on 16 vCPUs (AMD EPYC).", "Together these used 62 vCPU-minutes."]}}